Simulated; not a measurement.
{"formula": "TeO2", "space_group": "P4_12_12", "property": "Seebeck coefficient against doping and temperature", "of": {"carriers": "electrons"}, "method": {"name": "Boltzmann equation at a constant relaxation time, on r²SCAN's bands with spin–orbit coupling", "program": "The DFT code and BoltzTraP2 26.3.1", "known_error": "In our only tests with gaps over 1 eV in r²SCAN, on three oxides and TiCoSb, whose gaps reach 2.2 eV, it fell short of all 14 measured coefficients, typically by a third."}, "notes": ["BoltzTraP2 interpolated the bands from 173 k-points that symmetry leaves distinct, and misses further points near the edges by about 1 meV.", "Each mass is that of one parabolic band with as many electrons and the same conductivity or Seebeck coefficient.", "The values without an axis are for grains of all orientations side by side.", "While one sign of carrier conducts, the coefficient depends on how the relaxation time changes with energy, and not on its length. The second set of values has scattering in proportion to the density of states, which in doped crystals missed measurements by more, nearly always falling short, and sometimes had the wrong sign.", "Doping only moves the Fermi level in the static crystal's bands, which is crude at 10²¹ per cm³. Phonon drag and polarons are left out, and whether the crystal can be so doped or so heated isn't calculated.", "The remaining notes are on the crystal's structure and ground state.", "The gap in r²SCAN is typically 20 to 30% too narrow, by our tests."], "caution": "Some of these results are doubtful; see the notes after them.", "structure": {"cell": {"a": 4.845, "c": 7.7}, "sites": [["Te", "4a", 0.0299, 0.0299, 0], ["O", "8b", 0.1392, 0.2618, 0.1841]], "relaxed_in": "r²SCAN", "starting_structure": "a measured one from the Crystallography Open Database"}, "values": {"net_doping_per_cm3": [1e+18, 1e+19, 1e+20, 1e+21], "seebeck_coefficient_microvolt_per_K": {"300 K": [-658, -460, -264, -95], "600 K": [-738, -539, -342, -153], "900 K": [-776, -578, -379, -184]}, "seebeck_coefficient_with_scattering_by_density_of_states_microvolt_per_K": {"300 K": [-613, -415, -221, -76], "600 K": [-703, -504, -308, -132], "900 K": [-752, -554, -356, -168]}, "seebeck_coefficient_by_axis_microvolt_per_K": {"a": {"300 K": [-646, -448, -252, -86], "600 K": [-722, -523, -326, -136], "900 K": [-756, -557, -359, -162]}, "c": {"300 K": [-682, -484, -288, -109], "600 K": [-762, -564, -366, -173], "900 K": [-801, -602, -404, -206]}}, "conductivity_over_relaxation_time_1e18_per_ohm_m_s": {"300 K": [0.017, 0.17, 1.7, 17], "600 K": [0.016, 0.16, 1.6, 16], "900 K": [0.016, 0.16, 1.6, 15]}, "conductivity_over_relaxation_time_by_axis_1e18_per_ohm_m_s": {"a": {"300 K": [0.017, 0.17, 1.7, 15], "600 K": [0.015, 0.15, 1.5, 13], "900 K": [0.013, 0.13, 1.3, 12]}, "c": {"300 K": [0.017, 0.17, 1.7, 20], "600 K": [0.02, 0.2, 2.0, 21], "900 K": [0.021, 0.21, 2.1, 22]}}, "fermi_level_above_the_conduction_band_bottom_eV": {"300 K": [-0.14, -0.08, -0.01, 0.09], "600 K": [-0.32, -0.2, -0.08, 0.07], "900 K": [-0.53, -0.35, -0.17, 0.04]}, "conductivity_mass_in_electron_masses": {"300 K": [1.7, 1.7, 1.7, 1.7], "600 K": [1.7, 1.7, 1.7, 1.8], "900 K": [1.8, 1.8, 1.8, 1.8]}, "seebeck_mass_in_electron_masses": {"300 K": [3.6, 3.6, 3.5, 3.4], "600 K": [3.3, 3.3, 3.3, 3.1], "900 K": [3.0, 3.0, 3.0, 2.8]}, "highest_power_factor_over_relaxation_time_1e10_W_per_m_K2_s": {"300 K": 17, "600 K": 38, "900 K": 52}, "doping_at_that_power_factor_per_cm3": {"300 K": 5e+20, "600 K": 9e+20, "900 K": 1e+21}, "seebeck_coefficient_at_that_power_factor_microvolt_per_K": {"300 K": -142, "600 K": -159, "900 K": -184}, "gap_of_these_bands_eV": 3.34}, "ground_state": {"method": "r²SCAN", "program": "dft", "energy_above_hull_meV_per_atom": 0, "magnetic_order": "none"}, "notes_on_the_results": {"notes": ["The bands have a gap of 3.34 eV, against a gap of 3.43 eV without spin–orbit coupling.", "Within 0.3 eV of their bottom, the conduction bands have minima at a point near k = (0.24, 0.24, 0.06) (4 valleys, with one spin) and at a point near k = (0.26, 0.26, 0) (4 valleys, with one spin, 0.02 eV higher). Here k is in the reciprocal axes of the conventional cell. Valleys with a barrier of under 15 meV between them count as one. Where the coupling parts the spins, a valley that is named for a point may lie beside it.", "The highest power factor is sought among the dopings of 10¹⁷ to 10²¹ per cm³ that give the coefficient the carriers' own sign, and leave the Fermi level within 0.5 eV of the gap. At 900 K it is still rising at one of those limits."]}, "run_times": {"this_property": ["r²SCAN+SOC single point with band energies, 3 runs (12 atoms, 75 k-points): from 15 s (bands at 32 k-points) to 58 s (bands at 137 k-points) on 16 vCPUs, summing to 1.8 min.", "BoltzTraP2, band interpolation and Boltzmann transport (12 atoms, 20 bands, 173 irreducible k-points): 6 s on 4 vCPUs (AMD EPYC).", "BoltzTraP2, band interpolation and search for valleys (12 atoms, 20 bands, 173 irreducible k-points): 3 s on 4 vCPUs (AMD EPYC).", "Together these used 30 vCPU-minutes."]}}